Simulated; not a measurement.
{"formula": "Ta5Nb2Pt", "space_group": "C2/m", "property": "optical response and colour of a metal", "method": {"name": "r²SCAN", "program": "dft", "known_error": "In our tests on 21 metals, its reflectance near 633 nm missed the measured one by 4 percentage points in the median, but by 19 to 28 in copper, TiN and AuAl₂, and in an earlier test by 38 in VN."}, "notes": ["The spectrum is that of independent particles, without local fields or spin–orbit coupling. The free electrons' damping isn't calculated, but taken as 0.1 eV. The transitions between bands are smeared by 0.1 eV, and their lifetimes, which would smooth peaks and dips, are left out.", "A reflectance is a flat surface's at normal incidence, and the colour is that of its mirror reflection in daylight. They and ε are means over polarisations. The film is free-standing and has that mean ε, and the sunlight is AM1.5G. The sphere is far smaller than the wavelength, and a value for a range is a mean over photon energy.", "The lowest plasmon is taken as the first energy at which ε₁ rises through zero with an ε₂ under 2, or under 5 if that zero is sharp. The strongest peak of energy loss can lie far higher. Over 8 eV ε₁ often grazes zero, so the plasmon can be many eV wide, and another zero could have counted. Its energy hasn't been tested against measurement."], "values": {"unscreened_plasma_energy_of_free_electrons_eV": 4.46, "least_unscreened_plasma_energy_over_polarisations_eV": 4.2, "polarisation_of_plasmon_and_onset": "in the direction in which the crystal conducts best", "lowest_plasmon_eV": 22.25, "interband_onset_eV": null, "reflectance_percent": {"450 nm": 53, "550 nm": 60, "633 nm": 65, "650 nm": 65}, "permittivity_at_633_nm": {"ε1": -9.0, "ε2": 25}, "interband_ε2": {"0.5 eV": 136, "0.75 eV": 85, "1 eV": 60, "1.25 eV": 43, "1.5 eV": 33, "2 eV": 24, "3 eV": 16, "5 eV": 13}, "plasmonic_quality_−ε1/ε2_at_633_nm": 0.36, "colour_CIELAB": {"L*": 82, "a*": 1, "b*": 7, "C*": 7}, "sunlight_absorbed_by_an_opaque_piece_percent": 33, "daylight_through_a_10_nm_film_percent": 20, "width_of_hyperbolic_range_eV": 0.0, "absorption_of_a_small_sphere_in_water_um2_per_um3": {"400 to 700 nm": 14, "700 to 1350 nm": 3.4}, "mean_interband_ε2_from_800_to_2500_nm": 65}, "structure": {"cell": {"a": 10.863, "b": 9.131, "c": 2.867, "beta": 99.56}, "sites": [["Ta", "2a", 0, 0, 0], ["Ta", "8j", 0.1266, 0.2485, 0.7404], ["Nb", "4i", 0.2511, 0, 0.4911], ["Pt", "2b", 0, 0.5, 0]], "relaxed_in": "r²SCAN", "starting_structure": "a calculated one from the Alexandria database"}, "ground_state": {"method": "r²SCAN", "program": "dft", "energy_above_hull_meV_per_atom": 68, "magnetic_order": "none"}, "notes_on_the_results": {"notes": ["The free electrons' plasma energy is 4.46 eV (4.7 at 27° from c, 4.5 along b and 4.2 at 37° from a). The plasmon is given for light polarised in the direction in which the crystal conducts best. That polarisation's ε₁ first rises through zero at 3.24 eV, but with an ε₂ of 16 that is too damped to count as a plasmon. The lowest zero that is sharp, or has little loss, is the plasmon at 22.25 eV.", "For light polarised in the direction in which the crystal conducts best, the ε₂ of the transitions between bands is already over 1 at 0.3 eV, the lowest energy that is looked at, so no onset is given. A clear window, in which it stays under 1 just above the plasmon, is looked for only where the plasmon lies under 5 eV.", "At 633 nm, depending on the polarisation, the reflectance runs from 61 to 67%, a contrast of 5 points by the unrounded values.", "The absorption of a small sphere of it in water has no strong, clear peak between 0.5 and 5 eV, but rises to 39 μm² per μm³ by 5 eV. The sphere's plasmon needs ε₁ near −3.5 and a small ε₂.", "From 2.63 eV to 4.58 eV, ε₁ is negative for one polarisation and positive for another. But to count as hyperbolic it has to be larger in size than ε₂ in both, and no such range is 0.05 eV wide. Within that stretch it comes nearest at 3.09 eV, where ε is −1.4 + 16i along b and 1.3 + 16i at 27° from c."]}, "run_times": {"this_property": ["r²SCAN single point with independent-particle optics (8 atoms, 432 k-points, 108-point k-mesh for the optics, 138 bands, k·p interpolation between the k-points): 3.0 min on 4 vCPUs (AMD EPYC)."]}}